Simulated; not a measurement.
{"formula": "Sc6InAs2Se3", "space_group": "C2/m", "property": "plasma frequency and Fermi velocity", "method": {"name": "r²SCAN", "program": "The DFT code and BoltzTraP2 26.3.1", "known_error": "In our tests on 28 metals, its plasma frequencies missed the measured ones by 13% in the median and were mostly too high, most of all in the magnets Fe and FeSn, at 1.7 and 2.6 times the measured."}, "notes": ["BoltzTraP2 interpolated the bands from 1897 irreducible k-points. The sums over the Fermi surface are at 300 K, without spin–orbit coupling. The plasma frequency is Drude's, unscreened. All electrons are taken to have one mean free path λ, which isn't calculated. Correlations that make electrons heavier are left out."], "structure": {"cell": {"a": 17.155, "b": 3.849, "c": 7.959, "beta": 103.79}, "sites": [["Sc", "4i", 0.1697, 0, 0.0944], ["Sc", "4i", 0.1722, 0, 0.5751], ["Sc", "4i", 0.4979, 0, 0.7372], ["In", "2a", 0, 0, 0], ["As", "4i", 0.3333, 0, 0.6657], ["Se", "2c", 0, 0, 0.5], ["Se", "4i", 0.3329, 0, 0.1696]], "relaxed_in": "r²SCAN", "starting_structure": "a calculated one from the Alexandria database"}, "values": {"plasma_frequency_eV": 3.05, "rms_fermi_velocity_1e5_m_per_s": 4.77, "resistivity_times_mean_free_path_1e-16_ohm_m2": 26.1, "lowest_plasma_frequency_eV": 2.83, "highest_plasma_frequency_eV": 3.2, "resistivity_times_mean_free_path_along_best_axis_1e-16_ohm_m2": 23.8, "resistivity_times_mean_free_path_along_worst_axis_1e-16_ohm_m2": 30.8}, "ground_state": {"method": "r²SCAN", "program": "dft", "energy_above_hull_meV_per_atom": 71, "magnetic_order": "none"}, "notes_on_the_results": {"notes": ["The plasma frequency is 3.20 eV at 22° from [101], 3.12 along b and 2.83 at 19° from [10−1], with a root mean square of 3.05. On their own k-mesh, these sums have 0.33 states per eV and atom at the Fermi level.", "The resistivity times λ is 23.8 × 10⁻¹⁶ Ω m² at 13° from the normal to the ab plane, 24.7 along b and 30.8 at 13° from a, with a harmonic mean of 26.1."]}, "run_times": {"this_property": ["r²SCAN single point with band energies, 7 runs (12 atoms, 200 k-points): from 15 s (bands at 86 k-points) to 68 s (bands at 1,897 k-points) on 16 vCPUs (AMD EPYC), summing to 3.4 min.", "BoltzTraP2, band interpolation and Boltzmann transport, 4 runs (12 atoms, 6 bands): from 3 s (86 irreducible k-points) to 14 s (1,897 irreducible k-points) on 4 vCPUs (Intel Xeon), summing to 26 s.", "Together these used 56 vCPU-minutes."]}}